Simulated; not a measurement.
{"formula": "La3YAl8", "space_group": "R3m", "property": "relaxed structure and formation energy", "method": {"name": "r²SCAN", "program": "dft", "known_error": "On alloys and other crystals with few anions or none in our tests, it missed measured formation enthalpies by 0.05 eV per atom and volumes by 1.5% on average. Its competing phases and elements may have used any of our builds. Put on one zero, their energies agreed within 0.13 meV per atom in nine of ten, but about one magnetic run in fifty ended in another state."}, "notes": ["A learned potential took the relaxation's first steps, and DFT finished it. No distortion of lower symmetry was looked for, except any that an order of spins or orbitals brings, so the crystal may be unstable against one.", "The hull is built from a list of measured and predicted phases of these elements, in the same method. Most of those were relaxed by a learned potential and then loosely by DFT, which in a few left the potential's cell as it was.", "In our tests the cohesive energies of 22 transition metals missed by 0.4 eV per atom on average, and a compound carries its elements' errors in proportion.", "The states at the Fermi level are averaged over about 0.1 eV.", "A label such as La1 counts that element's sites, in the structure's order.", "The formation energy is relative to double hcp La, hcp Y (ferromagnetic in r²SCAN, unlike the real metal; the moments lower that metal by about 40 meV per Y atom) and fcc Al."], "structure": {"cell": {"a": 5.701, "c": 27.966}, "sites": [["La", "3a", 0, 0, 0], ["La", "3a", 0, 0, 0.1241], ["La", "3a", 0, 0, 0.4981], ["Y", "3a", 0, 0, 0.6239], ["Al", "3a", 0, 0, 0.3112], ["Al", "3a", 0, 0, 0.812], ["Al", "9b", 0.166, 0.834, 0.8964], ["Al", "9b", 0.1673, 0.8327, 0.3932]], "relaxed_in": "r²SCAN", "before_relaxation": {"source": "a guess, made by putting other elements into a known structure and scaling its cell", "space_group": "R3m", "cell": {"a": 5.689, "c": 28.177}, "sites": [["La", "3a", 0, 0, 0], ["La", "3a", 0, 0, 0.126], ["La", "3a", 0, 0, 0.5012], ["Y", "3a", 0, 0, 0.6257], ["Al", "3a", 0, 0, 0.3126], ["Al", "3a", 0, 0, 0.8135], ["Al", "9b", 0.1662, 0.8338, 0.8983], ["Al", "9b", 0.1678, 0.8322, 0.3942]]}}, "values": {"formation_energy_eV_per_atom": -0.538, "energy_above_hull_meV_per_atom": 13, "cohesive_energy_eV_per_atom": 4.26, "band_gap_eV": 0.0, "states_at_fermi_level_per_eV_per_atom": 0.67, "unenhanced_sommerfeld_coefficient_mJ_per_K2_per_mol_of_atoms": 1.59, "density_g_per_cm3": 4.57, "volume_Å3_per_atom": 21.87, "magnetic_order": "none", "dimensions_of_bonding": 3, "is_polar": true, "nearest_neighbours_Å": {"Al–Al": 2.81, "La–Al": 3.31, "Y–Al": 3.31}, "neighbours": {"La1": "12 Al (6 at 3.31, 3 at 3.33 and 3 at 3.35 Å), 1 La at 3.47 Å and 3 Y at 3.50 Å", "La2": "12 Al (3 at 3.34, 6 at 3.37 and 3 at 3.39 Å) and 4 La (1 at 3.47 and 3 at 3.48 Å)", "La3": "12 Al (3 at 3.34, 3 at 3.37 and 6 at 3.38 Å), 3 La at 3.48 Å and 1 Y at 3.52 Å", "Y": "12 Al (3 at 3.31, 6 at 3.32 and 3 at 3.34 Å) and 4 La (3 at 3.50 and 1 at 3.52 Å)", "Al1": "6 Al (3 at 2.81 and 3 at 2.83 Å), 3 Y at 3.34 Å and 3 La at 3.35 Å [icosahedron]", "Al2": "6 Al (3 at 2.87 and 3 at 2.90 Å) and 6 La at 3.34 Å [icosahedron]", "Al3": "6 Al at 2.81 to 2.87 Å, 2 Y at 3.32 Å and 4 La (1 at 3.33, 2 at 3.38 and 1 at 3.39 Å) [icosahedron]", "Al4": "6 Al at 2.83 to 2.90 Å, 1 Y at 3.31 Å and 5 La (2 at 3.31 and 3 at 3.37 Å) [icosahedron]"}, "lowest_mixture_of_other_formulas": [{"formula": "LaAl2", "space_group": "Fd-3m", "share_of_atoms": 0.75, "formation_energy_eV_per_atom": -0.541, "structure_is_from": "the Materials Project"}, {"formula": "YAl2", "space_group": "Fd-3m", "share_of_atoms": 0.25, "formation_energy_eV_per_atom": -0.581, "structure_is_from": "the Materials Project"}], "energy_above_that_mixture_meV_per_atom": 13}, "notes_on_the_results": {"notes": ["Another structure of this formula, one from Alexandria in space group P3m1, lies 18 meV per atom above the crystal.", "No lower state came from starting with parallel spins."]}, "run_times": {"relaxation_and_ground_state": ["The learned potential PET-MAD, first guess at the structure, which DFT may not use (12 atoms): 17 s on 4 vCPUs (AMD EPYC).", "r²SCAN single point, 5 runs (12 atoms): from 17 s (108 k-points, light settings) to 49 s (32 k-points, spin-polarised) on 4 vCPUs (Intel Xeon), summing to 3.0 min.", "r²SCAN relaxation, 2 runs (12 atoms, 4 steps): 9 s (196 k-points) and 12 s (392 k-points) on 16 vCPUs (AMD EPYC).", "r²SCAN single point with band energies (12 atoms, 196 k-points, bands at 98 k-points): 8 s on 16 vCPUs (AMD EPYC).", "Together these used 21 vCPU-minutes."]}}